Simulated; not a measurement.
{"formula": "HfNi2Ga5", "space_group": "I4/mmm", "property": "relaxed structure and formation energy", "method": {"name": "r²SCAN", "program": "dft", "known_error": "On alloys and other crystals with few anions or none in our tests, it missed measured formation enthalpies by 0.05 eV per atom and volumes by 1.5% on average. Its competing phases and elements may have used any of our builds. Put on one zero, their energies agreed within 0.13 meV per atom in nine of ten, but about one magnetic run in fifty ended in another state."}, "notes": ["A learned potential took the relaxation's first steps, and DFT finished it. No distortion of lower symmetry was looked for, except any that an order of spins or orbitals brings, so the crystal may be unstable against one.", "The values with spin–orbit coupling rest on a further run, with no atom moved. All the others leave it out.", "The hull is built from a list of measured and predicted phases of these elements, in the same method. Most of those were relaxed by a learned potential and then loosely by DFT, which in a few left the potential's cell as it was.", "In our tests the cohesive energies of 22 transition metals missed by 0.4 eV per atom on average, and a compound carries its elements' errors in proportion.", "The states at the Fermi level are averaged over about 0.1 eV.", "A label such as Ga1 counts that element's sites, in the structure's order.", "The formation energy is relative to hcp Hf, ferromagnetic fcc Ni and α-Ga.", "Our list of phases has no other structure of this formula, so none was compared."], "values": {"formation_energy_eV_per_atom": -0.408, "energy_above_hull_meV_per_atom": 46, "cohesive_energy_eV_per_atom": 4.14, "band_gap_eV": 0.0, "states_at_fermi_level_per_eV_per_atom": 0.3, "unenhanced_sommerfeld_coefficient_mJ_per_K2_per_mol_of_atoms": 0.71, "density_g_per_cm3": 9.34, "volume_Å3_per_atom": 14.32, "magnetic_order": "none", "formation_energy_with_spin_orbit_eV_per_atom": -0.407, "band_gap_with_spin_orbit_eV": 0.0, "states_at_fermi_level_with_spin_orbit_per_eV_per_atom": 0.3, "dimensions_of_bonding": 3, "is_polar": false, "nearest_neighbours_Å": {"Ni–Ga": 2.39, "Hf–Ga": 2.8}, "neighbours": {"Hf": "12 Ga (4 at 2.80 and 8 at 2.91 Å) [cuboctahedron]", "Ni": "8 Ga (4 at 2.39 and 4 at 2.60 Å) and 4 Ni at 2.82 Å [distorted cuboctahedron]", "Ga1": "4 Hf at 2.80 Å and 8 Ga at 2.91 Å [cuboctahedron]", "Ga2": "4 Ni (2 at 2.39 and 2 at 2.60 Å), 6 Ga (4 at 2.80 and 2 at 2.91 Å) and 2 Hf at 2.91 Å"}, "shortest_distances_of_other_pairs_Å": {"Hf–Ni": 3.48, "Hf–Hf": 3.96}, "lowest_mixture_of_other_formulas": [{"formula": "Ni2Ga3", "space_group": "P-3m1", "share_of_atoms": 0.625, "formation_energy_eV_per_atom": -0.426, "structure_is_from": "the Materials Project"}, {"formula": "HfGa2", "space_group": "I4_1/amd", "share_of_atoms": 0.375, "formation_energy_eV_per_atom": -0.501, "structure_is_from": "the Materials Project"}], "energy_above_that_mixture_meV_per_atom": 46}, "structure": {"cell": {"a": 3.961, "c": 14.601}, "sites": [["Hf", "2a", 0, 0, 0], ["Ni", "4e", 0, 0, 0.238], ["Ga", "2b", 0, 0, 0.5], ["Ga", "8g", 0, 0.5, 0.1462]], "relaxed_in": "r²SCAN", "before_relaxation": {"source": "a calculated one from the Alexandria database", "space_group": "I4/mmm", "cell": {"a": 4.014, "c": 14.745}, "sites": [["Hf", "2a", 0, 0, 0], ["Ni", "4e", 0, 0, 0.2382], ["Ga", "2b", 0, 0, 0.5], ["Ga", "8g", 0, 0.5, 0.1461]]}}, "notes_on_the_results": {"notes": ["The relaxed crystal is itself among the listed phases, one built by analogy.", "No lower state came from starting with parallel spins."]}, "run_times": {"relaxation_and_ground_state": ["The learned potential PET-OMat, first guess at the structure, which DFT may not use (8 atoms): 9 s on 4 vCPUs (AMD EPYC).", "r²SCAN single point, 5 runs (8 atoms): from 8 s (400 k-points, light settings) to 12 s (400 k-points, spin-polarised, light settings) on 4 vCPUs (AMD EPYC), summing to 54 s.", "r²SCAN relaxation (8 atoms, 400 k-points, 6 steps): 20 s on 4 vCPUs (AMD EPYC).", "r²SCAN single point with band energies (8 atoms, 400 k-points, bands at 172 k-points): 19 s on 4 vCPUs (AMD EPYC).", "r²SCAN single point with density of states (8 atoms, 243 k-points, 1,944-point k-mesh for the density of states): 17 s on 4 vCPUs (AMD EPYC).", "r²SCAN+SOC single point with density of states (8 atoms, 243 k-points, 1,944-point k-mesh for the density of states): 15 s on 16 vCPUs (AMD EPYC).", "Together these used 12 vCPU-minutes."]}}